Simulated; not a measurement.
{"formula": "HfNi5", "space_group": "P6/mmm", "property": "orbital make-up of the electronic states", "method": {"name": "r²SCAN, with Löwdin's projections of the states", "program": "our DFT code", "known_error": "In our tests on 61 crystals, our DFT code and VASP agreed within 0.05 eV on a centre and 1 point on a share nine times in ten, but another choice of orbitals often changes a share by 10 to 60% of itself, and typically moves a centre by 0.1 eV, or by 0.3 for an early metal's d and 0.7 for a metal's p."}, "notes": ["Our DFT code projects the states on free atoms' orbitals, made orthogonal by Löwdin's method, and our own script averages over energy, so counts and shares are approximate.", "A shell's centre is the mean energy of the middle 80% of its filled states, over all its element's atoms, and its marks are the means around their 10% and 90% points. Its count includes its share of the bonds, so a formally empty shell has one too.", "Energies are from the Fermi level, and states are counted down to −12 eV, or −17 for Hf 5d. A shell may have gaps between its marks, so its centre is a mean and needn't be a level. Weight in a distant band can pull a mark far out, and the centre too.", "Densities of states are of both spins, and are converged to about 5%, except beside narrow peaks and in dips. Those at the Fermi level are averaged over about 0.1 eV, so beside a steep edge they take in its tail.", "The rest of the states lies in shells that aren't named, such as most elements' outer s, or in no orbital, as between the atoms. Most metals' empty p shells aren't projected on, so their neighbours' counts and shares take in part of that weight.", "These states are calculated without spin–orbit coupling, which would split Hf 5d."], "caution": "The crystal's structure or ground state is in some doubt; see the notes after the results.", "values": {"filled_shells": {"Hf 5d": {"electrons_per_atom": 3.0, "centre_eV": -3.0, "lower_mark_eV": -5.3, "upper_mark_eV": -0.8}, "Ni 3d": {"electrons_per_atom": 8.8, "centre_eV": -2.23, "lower_mark_eV": -4.1, "upper_mark_eV": -0.7}}, "states_at_the_fermi_level_per_eV_per_atom": 0.78, "mean_states_per_eV_per_atom_in_ranges_from_the_fermi_level": {"−1.5 to 0 eV": 1.9, "−0.3 to 0 eV": 0.8, "0 to 0.3 eV": 0.84, "0 to 1.5 eV": 0.71}, "shares_at_the_fermi_level_percent": {"Ni 3d": 78, "Hf 5d": 10, "the rest": 12}, "states_at_the_fermi_level_per_eV_per_atom_of_its_element": {"Hf 5d": 0.48, "Ni 3d": 0.73}}, "structure": {"cell": {"a": 4.68, "c": 3.907}, "sites": [["Hf", "1a", 0, 0, 0], ["Ni", "2c", "1/3", "2/3", 0], ["Ni", "3g", 0.5, 0, 0.5]], "relaxed_in": "r²SCAN", "starting_structure": "a guess, made by putting other elements into a known structure and scaling its cell"}, "ground_state": {"method": "r²SCAN", "program": "our DFT code", "energy_above_hull_meV_per_atom": 68, "magnetic_order": "ferromagnetic"}, "notes_on_the_results": {"notes": ["Within 1.5 eV of the Fermi level the density of states, per eV and atom and averaged over about 0.1 eV, is highest (3.14) at −1.15 eV. It stays above half of that from −1.53 to −0.53 eV, which reaches beyond those 1.5 eV. Within 1.5 eV of the Fermi level it is lowest (0.48) at +0.70 eV.", "The remaining notes are on the crystal's structure and ground state.", "Another structure of this formula, one from the Materials Project in space group F-43m, lies 49 meV per atom below the crystal.", "DFT often gives a metal weak moments that the real one lacks, so this one's may not be real."]}, "run_times": {"this_property": ["Our DFT code, r²SCAN single point with density of states (6 atoms, 9×9×9 k-mesh, 4,352-point k-mesh for the density of states, spin-polarised): 17 s on 16 vCPUs (AMD EPYC)."]}}